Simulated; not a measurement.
{"film": "Co", "face": "Co(0001)", "precursor": "CoCl2", "co_reactants": ["Zn(C2H5)2"], "about": "A calculated cycle of thermal atomic layer deposition (ALD), in growth on one face of the film itself, so it says nothing of nucleation on another material. Its values are calculated, and use a measurement only where they say so. The precursor and the process may never have been tried, and volatility wasn't calculated. * marks an adsorbed species, (g) a gas and (s) a solid. Formulas show which atoms are joined, and no multiple bonds.", "caveat": "In rev-vdW-DF2's tests of this slab with Cl, CO and an adatom, a finer k-mesh than the energies' moved an energy of adsorption by up to 0.02 eV (1.2%), a wider cell (where the site was the same) by 0.01 eV (0.7%), and more held layers by 0.02 eV (0.9%), where the percentages are of those energies' mean size. r²SCAN+rVV10 makes the clean slab a stronger magnet than rev-vdW-DF2 does (1.80 μB an atom against 1.67), and can stand apart on it: counted from CH₄ and H₂, it puts a C atom 0.67 eV higher, against at most 0.13 on the pure metals without spin.", "series": ["Thermal ALD on Co(0001) with Zn(C2H5)2, in which the metal's precursor changes", "Thermal ALD on Co(0001) from CoCl2, in which the co-reactant changes", "Thermal ALD from CoCl2 and Zn(C2H5)2, in which the film or its face changes"], "conditions": "CoCl2 at 10 Pa for 2 s, then Zn(C2H5)2 at 100 Pa for 10 s, each followed by 5 s in vacuum. Single CoCl2 units are in equilibrium with larger molecules, which are taken to land as such units with no barrier.", "method": {"slab": "The slab was cut from the crystal at rev-vdW-DF2's lattice (a = 2.478, c = 4.003 Å), and is 6.0 Å thick, with its lowest 50% of atoms held. It's a magnet in rev-vdW-DF2, with up to 1.7 μB on an atom, and the learned potentials that proposed its structures take no spin.", "dft": "Plane-wave PAW DFT in our DFT code. Each adsorbed fragment and each step was calculated alone on a slab about 11 to 14 Å wide. Learned potentials proposed poses and paths, and rev-vdW-DF2 gave the structures and the adsorbates' harmonic vibrations. r²SCAN+rVV10, optB88-vdW and RPBE are single points on those. optB88-vdW is close kin to rev-vdW-DF2, so their agreement shows little. RPBE has no dispersion, and can leave a molecule unbound on those structures, which acts as a false barrier to its landing, so its kinetics means little for bulky precursors.", "network": "The steps were listed by rule: the loss of each ligand, the scissions of small fragments, chosen transfers of H and of ligands, and the ways to volatile products. A step outside that list may be faster. A metal complex or silane that any of our cycles doses is taken only in the pose in which it lands, even where a step makes it on the face. Some have a form that is lower by 0.2 to about 2 eV, so such a step can be far too slow. No step here joins C* to C2*, which can matter. The co-reactant by itself runs on all this cycle's steps, which depend on the precursor's ligands, so its own deposit, and whether growth counts as self-limited, can differ greatly between cycles on one face.", "rates": "Harmonic transition-state theory, on the adsorbates' own modes less a saddle's lowest, with those under 50 cm⁻¹ raised to that, and ideal gases with their full entropy. There's no tunnelling, and equivalent paths count once. Diffusion and a molecule's landing in its adsorbed state are assumed to have no barrier. An atom joins or leaves a solid, with no barrier, as a bare adatom. On a flat face a lone one usually lies well above the solid, so the last ligand may leave more easily at a real step or island. A metal atom can also do so with one of the face's O, as at a kink, and in a further run with one halogen. Either can give etching, which may or may not be real. Where DFT's layers of a compound film's own elements, or of Al or Zn, gather into islands, atoms also pass straight between those and the solids, which can speed etching as well as growth, though a step's values are a lone adatom's. Other atoms first have to leave theirs.", "simulation": "Our own mean-field rate equations, with 15 sites a nm² and nothing fitted to measurements, ran from the clean face for up to 100 cycles. Residues can go on building up for thousands, so even a growth that isn't marked as still changing may later fall, or stop. By-products never return, one with a metal, Si or B but no C or H leaves no faster than its vapour pressure in that functional allows (where it isn't also a reactant, and the calculated solids and 100 Pa of O2 can make it up; RPBE's is often many powers of ten above the others', and can give false etching), and the face keeps its structure. In a cycle, residues stay on top and block the face, and a solid that their chemical potentials favour is only noted. The precursor was also run by itself, on the steps that all its cycles on this face share, and once more with its metal's carbides, nitrides, oxides and phosphides free to grow and one atomic layer of the film within reach. Any carbon of its own can also become graphite, with no barrier, in a third such run, and in no other. In those three its own O, and its N except on a nitride, are crowded as its other fragments are. No other solid has a surface of its own, so the model can miss the growth of an oxide that ends a real window. The cycles ended sooner only where they repeated exactly, or were very slow to integrate. Any others are marked as still changing if their deposit varied by over 5% plus 0.005 atoms a nm² in the last 30, unless they swing. A swing's mean can depend on the time steps. Bare foreign adatoms that are under 1e-20 a site name no solid, unless the face also holds islands of them, or bare carbon chains.", "crowding": "A fragment's binding weakens as in DFT's layers of it, or of one with the same two or more atoms other than H, and steeply beyond the densest, which a small cell can make too sharp for a large ligand. Any other, and NH3, is raised by the layer's spreading pressure times its van der Waals footprint, and if it's volatile by at most its binding. Any attraction in DFT's layers is left out, unless single atoms gather into islands. A gas with a calculated vapour pressure counts as volatile above 1e-4 Pa, a sharp switch that can itself start or stop the growth. Only this cycle's own layers lend their curves, so another cycle on this face may crowd the same fragment differently. A molecule that may lie on top of the layer takes almost no room, so one that evaporates slowly can pile up past a layer. A metal complex's saddle is raised as its reactants are, and any other by the mean of its two sides. There are no hydrogen bonds between unlike species, so NH3 and H2O are hindered too much. In 5678 of our rev-vdW-DF2 calculations of a fragment or a saddle in a layer of another, made after this rule was chosen, the mean rise was 0.52 eV, and 0.80 eV by this rule, whose mean error was 0.50 eV (77% of the rises' mean size). 40% of those layers were of O, CO, Cl or F, and 75% on pure metals. A full layer can jam, since a step's products need their whole size in it, which can give a false lack of growth. Growth can be very sensitive to those sizes: making one residue 7% smaller cut one cycle's a hundredfold, and giving fragments that differ only in H their own sizes, in place of one, moved some onsets by over 200 K, in several functionals alike. The model also assumes that H crowds only H, that bare metal atoms crowd only each other, that a co-reactant's own O, N, halogen, Si, B, Al or Zn species crowd only each other (but for O beside a halide or oxide precursor), and that all the rest crowd each other. In DFT's layers those groups do crowd each other. The assumption stands in for a real layer's defects and for reactions on top of it, so the groups' amounts can add up to more than a real face holds. One further run has a single group."}, "checks_against_measurements": ["This model missed our pass mark against published processes (70% of each outcome right, and temperatures within 50 K, better than guessing their median and 75% in order). So did an earlier version, whose cases guided its changes. It ran at its own doses, on flat faces, and is fitted to no case, but wasn't built blind to any. Growth counted, self-limited or not, at any temperature that the paper tried, unless one foreign solid stayed favoured. The figures are rev-vdW-DF2's. Its new cases are too few for a pass. Of 6 processes that grew the metal, it grew it in 3, but all of those are just old cases with one more dose. In 6 that grew an oxide or a nitride, it grew no metal, but nothing else either. For 7 precursors, its temperatures of decomposition were a mean 219 K from the published ones (42% of the absolute temperature; +162 K with its sign), or 120 K (23%; +40 K) if their carbon can become graphite, against 85 K for guessing their median. Many of the published ones are only upper bounds, and one is disputed. On the old cases, which are no test of the changes, it grew the metal in 19 of the 24 that did (RPBE in 4, and rev-vdW-DF2 in 2 if every adsorbate crowds every other), and wrongly in 3 of the 11 that didn't. It was off by 78 K (16%; +58 K) in 18 lowest reported temperatures of growth, against 47 K for guessing, and by 267 K (50%; +255 K) in 8 of decomposition, or 126 K (24%; +37 K) with graphite, against 86 K. Temperatures outside 50 to 650 °C count as those ends, and without graphite 9 of the 15 precursors didn't decompose below 650 °C. Most of the processes that grew the metal burn the ligands of Ru, Rh or Ir, and none confirms the model's growth from a chloride, or of a silicide or an aluminide.", "The model also missed our pass mark on published processes for Co, Cu, Ni, Pt, W and four nitrides, with no silicide or aluminide among them. They were listed beforehand, but the model was then changed after runs on closely related cycles, and a few weren't calculated. In rev-vdW-DF2 it grew the metal in 13 of 15 that did (7 if every adsorbate crowds every other, and 4 in RPBE), though two of those were only a Cu precursor's own decomposition. The count stayed at 13 until more of nitrogen's steps were added, which made it 14, but that came after these results had been seen, so the gain is no test. It grew the metal in just 2 of 12 more that had been set aside as poorer tests. It grew a conducting nitride in 2 of 10 that did, and only from 450 °C. Of 28 that gave an oxide, another nitride or nothing, it wrongly grew the conductor in 11 (4 with that crowding), and nothing in 14. With O₂ or O₃ as the only co-reactant, all 12 processes of Co, Cu, Ni and W really gave oxides, but it gave the metal in 7. It was off by a mean 122 K (23% of the absolute temperature; +89 K with its sign) in 11 lowest reported temperatures of growth, most of all on the nitrides, against 79 K for guessing their median. In 11 temperatures of decomposition, many only bounds and none on Cu or Ni, it was off by 264 K (51%; +264 K), or 135 K (26%; +84 K) with graphite, against 66 K. Those figures count as 650 °C the 2 that didn't grow below that, and the 7 that didn't decompose (1 with graphite).", "Against the tabulated enthalpies of 26 whole reactions of 12 precursors (halides, carbonyls and RuO₄), for each molecule of precursor, the mean absolute error was 1.57 eV (47% of the mean size) in rev-vdW-DF2, 1.59 (47%) in r²SCAN+rVV10, 1.94 (57%) in optB88-vdW and 1.76 (52%) in RPBE. Every one was too far uphill in every method, so the methods' spread doesn't show this error. VASP repeated three of them in all but RPBE, and was a further 0.05 to 0.36 eV uphill (2% to 13% of the error). In rev-vdW-DF2, 93 differences between them of over 0.3 eV (5.1 on average) were 15% off, and 95% had the right sign. So rev-vdW-DF2 missed our pass mark (0.5 eV and 15%). For 3 that burn two precursors' ligands, the mean absolute error was 5.53 eV (8.9% of the mean size) in rev-vdW-DF2, 4.46 (7.1%) in r²SCAN+rVV10, 5.67 (9.1%) in optB88-vdW and 4.88 (7.8%) in RPBE. So rev-vdW-DF2 missed our pass mark (the same).", "Against 15 barriers of small molecules on Ru, Rh, Ir and NiAl, derived from measurements (three are those of functionals that match molecular beams, one of them RPBE), the mean absolute error was 0.41 eV (46% of the mean size) in rev-vdW-DF2, 0.50 (55%) in r²SCAN+rVV10, 0.35 (39%) in optB88-vdW and 0.16 (18%) in RPBE. On average rev-vdW-DF2 put the 7 from the gas 0.56 eV (77%) too low, the 5 splittings on the surface 0.29 eV (31%) too low and the 3 recombinations 0.28 eV (22%) too high. In rev-vdW-DF2, 29 differences between them of over 0.2 eV (0.87 on average) were 58% off, and 86% had the right sign. So rev-vdW-DF2 missed our pass mark (0.2 eV and 25%, with differences under 50% off and 85% right in sign). RPBE met it. Trends between faces are barely tested. No measured case had a halogen, a precursor or a large ligand, or was on Mo or a silicide.", "Against 9 binding energies of H, O and small molecules on Ru, Rh and Ir, derived from measurements, the mean absolute error was 0.33 eV (29% of the mean size) in rev-vdW-DF2, 0.49 (43%) in r²SCAN+rVV10, 0.33 (29%) in optB88-vdW and 0.29 (25%) in RPBE. In rev-vdW-DF2, all of them were too strong. RPBE's error is mostly that of NH₃ and two alkanes, which it binds too weakly or not at all. In rev-vdW-DF2, 7 differences between them of over 0.2 eV (0.61 on average) were 25% off, and 100% had the right sign. So rev-vdW-DF2 missed our pass mark (0.2 eV and 25%, with differences under 50% off and 85% right in sign). Trends between faces are barely tested. No measured case had a halogen, a precursor or a large ligand, or was on Mo or a compound."], "this_network": {"fragments": 33, "steps": {"with a saddle": 38, "with no saddle on their lowest proposed path": 2, "with an estimated top": 3, "dropped, since a fragment of theirs falls apart by itself": 9}, "layers": 9}, "how_steps_are_given": "Each functional's list is the reaction energy and the barrier (electronic, in eV), and log10 of the rate constant per second at 200, 300 and 400 °C. All are for the bare face, and count from reactants that lie apart, so crowding changes them. A rate is the constant times each reactant's coverage, and a landing's is for one site at its dose's pressure. The bonds and the prefactor are rev-vdW-DF2's, and the prefactor goes with the electronic barrier at 300 °C. The lists of fastest steps rank only scissions, chosen transfers and desorption, and not additions or most other reverse steps, which may be faster.", "cycle": {"simulation": "rev-vdW-DF2's at 250 °C", "outcome": "self-limited growth, with solid C favoured", "its last cycle's balance for each Co atom, to two figures, without traces but with side reactions, which an endless supply of gas can make huge": "9600 Zn(C2H5)2(g) + 0.49 [CoCl2]2(g) → Co(s) + ZnCl2(g) + 9600 Zn(g) + 19000 C2H4(g) + 2.1 C2H6(g) + 7.2 C2H2(g) + 9600 H2(g)", "doubt": "For its gases to leave at 250 °C, the model's crowding has to weaken their binding: C2H2's by at least 1.0 eV. On a real face they may stay, or react in another way.", "route": "One closed route along that cycle's net flows, for one unit of Co. Others run beside it, so its net reaction needn't be the balance.", "net": {"reaction": "Zn(C2H5)2(g) + 1/2 [CoCl2]2(g) → Co(s) + ZnCl2(g) + C2H4(g) + C2H6(g)", "electronic energy, and free energy at 200, 300 and 400 °C with each gas at 1 bar, in eV": {"rev-vdW-DF2": [-2.19, -2.96, -3.12, -3.26], "r²SCAN+rVV10": [-1.73, -2.5, -2.65, -2.8], "optB88-vdW": [-2.09, -2.87, -3.02, -3.16], "RPBE": [-1.98, -2.76, -2.91, -3.05]}, "agreement": "The functionals agree on the sign at 300 °C, where they differ by up to 0.47 eV, or 16% of its mean size.", "by_other_methods": {"about": "Enthalpy at 298 K, partly from measurement. The gases and the solid's free atoms are in each method, in Gaussians, with rev-vdW-DF2's vibrations. The atoms condense by their elements' measured enthalpies of sublimation (CRC Handbook, 2000), and a compound forms from its elements in rev-vdW-DF2. It has no spin–orbit coupling, whose lowering of a heavy atom would put deposition further downhill. No rate or simulation uses it. Against the tabulated enthalpies of 12 reductions of gaseous halides and oxides by H₂, the mean absolute error was 0.46 eV (20% of the mean size) in ωB97M-V, 0.55 (23%) in ωB97M(2) and 0.35 (15%) in CCSD(T). So ωB97M-V missed our pass mark (0.5 eV and 15%). On the 26 reactions by which the slabs' methods were checked, the mean absolute error was 0.72 eV (21% of the mean size) in ωB97M-V, 0.85 (25%) in ωB97M(2) and 0.32 (9.4%) in CCSD(T). On the 3 that burn ligands, the mean absolute error was 1.68 eV (2.7% of the mean size) in ωB97M-V, 1.68 (2.7%) in ωB97M(2) and 0.32 (2.1%) in CCSD(T) (on the 1 that gave a value). No scored case had Rh or Ir. The double hybrid ωB97M(2) can break down on Ni and Co complexes: it gives 4.0 eV for Ni(CO)4 → Ni + 4 CO, over twice CCSD(T)'s 1.9. No scored case had Co.", "enthalpy_at_25_°C_eV": {"ωB97M-V": -1.9, "ωB97M(2)": -1.72}}}, "doses": [{"dose": "CoCl2", "sum": "1/2 [CoCl2]2(g) + Zn* → Co(s) + ZnCl2(g)", "steps": [{"step": "[CoCl2]2(g) → 2 CoCl2*", "times": "1/2", "rev-vdW-DF2": [-5.22, 0.0, 3.7, 3.6, 3.3], "r²SCAN+rVV10": [-4.8, 0.0, 3.7, 3.5, 2.7], "optB88-vdW": [-5.14, 0.0, 3.7, 3.6, 3.1], "RPBE": [-2.94, 0.0, 3.1, 1.4, 0.1]}, {"step": "CoCl2* → CoCl* + Cl*, with no saddle by assumption", "note": "Many starts of CoCl2* fell apart as they relaxed on the learned potential PET-MAD, so the simulation lets it split and rejoin with no saddle, beside any path that has one. DFT didn't test that.", "reaction_energy_eV": {"rev-vdW-DF2": 0.04, "r²SCAN+rVV10": -0.18, "optB88-vdW": 0.05, "RPBE": -0.19}}, {"step": "CoCl* → Co* + Cl*", "rev-vdW-DF2": [-0.14, 0.14, 10.5, 10.8, 11.0], "r²SCAN+rVV10": [-0.17, 0.06, 11.4, 11.5, 11.6], "optB88-vdW": [-0.09, 0.18, 10.1, 10.4, 10.6], "RPBE": [0.21, 0.5, 6.7, 7.6, 8.3], "bonds_at_the_saddle": "Co–Cl 3.10 Å", "log10_prefactor": 12.0}, {"step": "Zn* + Cl* → ZnCl*", "note": "Its lowest proposed path had no saddle. Any further barrier is the height of a pose on that path over the lowest one.", "rev-vdW-DF2": [0.32, 0.45, 8.7, 9.6, 10.2], "r²SCAN+rVV10": [0.31, 0.53, 7.9, 8.9, 9.7], "optB88-vdW": [0.28, 0.41, 9.1, 10.0, 10.6], "RPBE": [-0.17, 0.34, 9.9, 10.6, 11.1], "log10_prefactor": 13.6}, {"step": "ZnCl* + Cl* → ZnCl2*", "note": "In DFT further bonds parted beyond its top.", "rev-vdW-DF2": [0.66, 0.68, 5.4, 6.6, 7.5], "r²SCAN+rVV10": [0.77, 0.78, 4.2, 5.7, 6.7], "optB88-vdW": [0.61, 0.64, 5.8, 7.0, 7.8], "RPBE": [0.8, 0.88, 3.2, 4.8, 5.9], "bonds_at_the_saddle": "Zn–Cl 2.31 Å", "log10_prefactor": 12.5}, {"step": "ZnCl2* → ZnCl2(g)", "rev-vdW-DF2": [1.55, 1.55, -0.8, 1.9, 3.8], "r²SCAN+rVV10": [1.78, 1.78, -3.3, -0.2, 2.0], "optB88-vdW": [1.6, 1.6, -1.4, 1.4, 3.4], "RPBE": [0.51, 0.51, 10.2, 11.0, 11.6], "log10_prefactor": 15.5}, {"step": "Co* → Co(s)", "reaction_energy_eV": {"rev-vdW-DF2": -1.03, "r²SCAN+rVV10": -0.95, "optB88-vdW": -0.98, "RPBE": -0.94}}]}, {"dose": "Zn(C2H5)2", "sum": "Zn(C2H5)2(g) → Zn* + C2H4(g) + C2H6(g)", "steps": [{"step": "Zn(C2H5)2(g) → Zn(C2H5)* + C2H5*", "note": "No minimum was found for Zn(C2H5)2*, whose pieces stand for it.", "rev-vdW-DF2": [-1.97, 0.0, 4.9, 4.8, 4.8], "r²SCAN+rVV10": [-2.35, 0.0, 4.9, 4.8, 4.8], "optB88-vdW": [-1.9, 0.0, 4.9, 4.8, 4.8], "RPBE": [-0.66, 0.0, 4.9, 4.8, 4.8]}, {"step": "Zn(C2H5)* → Zn* + C2H5*", "rev-vdW-DF2": [-0.06, 0.78, 4.0, 5.3, 6.3], "r²SCAN+rVV10": [-0.12, 0.82, 3.5, 5.0, 6.0], "optB88-vdW": [0.07, 0.82, 3.6, 5.0, 6.0], "RPBE": [0.64, 1.28, -1.4, 0.9, 2.5], "bonds_at_the_saddle": "Zn–C 2.17 Å", "log10_prefactor": 12.2}, {"step": "C2H5* → C2H4* + H*", "rev-vdW-DF2": [-0.35, 0.17, 11.8, 11.9, 12.1], "r²SCAN+rVV10": [-0.27, 0.26, 10.8, 11.2, 11.4], "optB88-vdW": [-0.32, 0.23, 11.2, 11.4, 11.6], "RPBE": [-0.24, 0.28, 10.7, 11.0, 11.3], "bonds_at_the_saddle": "C–H 1.47 Å", "log10_prefactor": 13.4}, {"step": "C2H5* + H* → C2H6*", "rev-vdW-DF2": [0.03, 0.85, 4.4, 6.1, 7.3], "r²SCAN+rVV10": [0.24, 1.13, 1.5, 3.7, 5.3], "optB88-vdW": [-0.17, 0.75, 5.5, 7.0, 8.1], "RPBE": [-0.6, 0.6, 7.1, 8.4, 9.2], "bonds_at_the_saddle": "C–H 1.61 Å", "log10_prefactor": 13.6}, {"step": "C2H4* → C2H4(g)", "rev-vdW-DF2": [1.15, 1.15, 4.5, 6.6, 8.0], "r²SCAN+rVV10": [1.33, 1.33, 2.7, 5.1, 6.7], "optB88-vdW": [1.04, 1.04, 5.7, 7.6, 8.9], "RPBE": [0.28, 0.28, 13.0, 13.1, 13.1], "log10_prefactor": 16.7}, {"step": "C2H6* → C2H6(g)", "rev-vdW-DF2": [0.23, 0.23, 11.8, 12.1, 12.3], "r²SCAN+rVV10": [0.29, 0.29, 11.2, 11.6, 11.8], "optB88-vdW": [0.29, 0.29, 11.2, 11.6, 11.8], "RPBE": [-0.16, 0.0, 13.0, 13.1, 13.1], "log10_prefactor": 14.1}]}]}, "competing_reactions": {"fastest_steps_of_each_reactant_and_ligand": {"CoCl2*": [{"step": "CoCl2* → CoCl* + Cl*, with no saddle by assumption", "values": "as above"}, {"step": "CoCl2* → CoCl* + Cl*", "rev-vdW-DF2": [0.04, 0.23, 10.1, 10.5, 10.9], "r²SCAN+rVV10": [-0.18, 0.1, 11.5, 11.7, 11.8], "optB88-vdW": [0.05, 0.25, 9.9, 10.4, 10.7], "RPBE": [-0.19, 0.29, 9.6, 10.1, 10.5], "bonds_at_the_saddle": "Co–Cl 2.83 Å", "log10_prefactor": 12.6}, {"step": "CoCl2* + Zn* → CoCl* + ZnCl*", "note": "Its top is the highest of several saddles.", "rev-vdW-DF2": [0.36, 0.41, 8.5, 9.2, 9.8], "r²SCAN+rVV10": [0.13, 0.16, 11.1, 11.4, 11.6], "optB88-vdW": [0.32, 0.38, 8.8, 9.5, 10.0], "RPBE": [-0.36, 0.0, 13.0, 13.1, 13.1], "bonds_at_the_saddle": "Co–Cl 5.01 Å, Cl–Zn 2.12 Å", "log10_prefactor": 12.8}, {"step": "CoCl2* → CoCl2(g)", "rev-vdW-DF2": [3.39, 3.39, -18.4, -12.3, -8.0], "r²SCAN+rVV10": [3.11, 3.11, -15.4, -9.8, -5.9], "optB88-vdW": [3.31, 3.31, -17.6, -11.6, -7.4], "RPBE": [1.99, 1.99, -3.5, 0.0, 2.5], "log10_prefactor": 17.5}], "C2H5*": [{"step": "C2H5* → C2H4* + H*", "values": "as above"}, {"step": "C2H5* → CH3CH* + H*", "rev-vdW-DF2": [-0.19, 0.42, 9.7, 10.4, 10.8], "r²SCAN+rVV10": [0.13, 0.72, 6.6, 7.8, 8.6], "optB88-vdW": [-0.16, 0.45, 9.5, 10.1, 10.6], "RPBE": [-0.16, 0.45, 9.5, 10.2, 10.7], "bonds_at_the_saddle": "C–H 1.62 Å", "log10_prefactor": 14.1}, {"step": "C2H5* → CH2* + CH3*", "rev-vdW-DF2": [0.04, 1.04, 3.1, 4.9, 6.2], "r²SCAN+rVV10": [0.28, 1.31, 0.2, 2.5, 4.2], "optB88-vdW": [0.09, 1.03, 3.2, 5.0, 6.3], "RPBE": [0.23, 1.11, 2.3, 4.3, 5.7], "bonds_at_the_saddle": "C–C 2.05 Å", "log10_prefactor": 14.0}]}, "the_precursor_alone": {"about": "One dose and purge of the precursor on the clean face at 400 °C, in rev-vdW-DF2's simulation.", "gases_given_off_less_taken_up_per_nm2": {"CoCl2(g)": -11, "Cl2(g)": 9.1, "[CoCl2]2(g)": -1.3}, "left_on_each_nm2": {"Cl*": 8.2}, "doubt": "For its gases to leave at 400 °C, the model's crowding has to weaken their binding: Cl2's by at least 2.4 eV. On a real face they may stay, or react in another way.", "one_of_its_routes": "CoCl2(g) → Co(s) + Cl2(g)", "steps": [{"step": "CoCl2(g) → CoCl2*", "rev-vdW-DF2": [-3.39, 0.0, 1.3, 2.7, 3.5], "r²SCAN+rVV10": [-3.11, 0.0, 2.1, 3.2, 3.7], "optB88-vdW": [-3.31, 0.0, 1.7, 3.0, 3.6], "RPBE": [-1.99, 0.0, 3.7, 3.8, 3.8]}, {"step": "CoCl2* → CoCl* + Cl*, with no saddle by assumption", "values": "as above"}, {"step": "CoCl* → Co* + Cl*", "values": "as above"}, {"step": "2 Cl* → Cl2(g)", "note": "No minimum was found for Cl2*, whose pieces stand for it.", "rev-vdW-DF2": [4.75, 4.75, -34.1, -25.4, -19.3], "r²SCAN+rVV10": [5.43, 5.43, -41.4, -31.4, -24.5], "optB88-vdW": [4.73, 4.73, -33.9, -25.2, -19.2], "RPBE": [3.79, 3.79, -23.9, -17.0, -12.2], "log10_prefactor": 16.3}, {"step": "Co* → Co(s)", "values": "as above"}]}, "by_thermodynamics": {"about": "Each reactant's most favourable overall reaction by itself or with the film, whatever its rate, among the calculated solids and this network's gases, by rev-vdW-DF2's free energy at 300 °C.", "CoCl2": {"reaction": "[CoCl2]2(g) → 2 CoCl2(s)", "electronic energy, and free energy at 200, 300 and 400 °C with each gas at 1 bar, in eV": {"rev-vdW-DF2": [-2.24, -1.0, -0.76, -0.52], "r²SCAN+rVV10": [-3.19, -1.95, -1.71, -1.47], "optB88-vdW": [-2.57, -1.34, -1.09, -0.85], "RPBE": [-0.48, 0.75, 1.0, 1.24]}, "agreement": "The functionals disagree on the sign at 300 °C, where they differ by up to 2.71 eV, or 238% of its mean size."}, "Zn(C2H5)2": {"reaction": "2/11 Co(s) + Zn(C2H5)2(g) → 1/11 Co2Zn11(s) + 3/2 C(s) + 5/2 CH4(g)", "electronic energy, and free energy at 200, 300 and 400 °C with each gas at 1 bar, in eV": {"rev-vdW-DF2": [-2.37, -3.13, -3.27, -3.4], "r²SCAN+rVV10": [-2.57, -3.33, -3.47, -3.6], "optB88-vdW": [-2.36, -3.12, -3.26, -3.39], "RPBE": [-1.93, -2.69, -2.83, -2.96]}, "agreement": "The functionals agree on the sign at 300 °C, where they differ by up to 0.64 eV, or 20% of its mean size."}}, "decomposition_in_the_gas": {"method": "Single points in Gaussian bases in our DFT code, on PBE0-D3(BJ) structures, for the single steps that a search with the learned potential OrbMol-v2 found likeliest. Saddles have transition-state theory's rates, and bonds that break without one a ceiling, from rejoining at every collision. The rates are for 10 Pa of the vapour in 100 Pa of N2, and are forward ones alone, so less is lost where the products rejoin. Surfaces, chains and routes of several steps aren't counted, and can be far faster. Against 5 measured rates of silanes' and aluminium alkyls' eliminations at high pressure, the rates were off by a mean factor of 18.1 in ωB97M-V, 19.8 in PBE0-D3(BJ) and 86.0 in r²SCAN-D4. As free-energy barriers, in ωB97M-V, 8 differences between them of over 0.2 eV (0.68 on average) were 29% off, and 100% had the right sign. So ωB97M-V missed our pass mark (tenfold, with differences under 50% off and 85% right in sign). No transition metal's rate was checked, nor the slowing at low pressure. These rates aren't in the simulation.", "CoCl2": {"fastest_at_400_°C": "CoCl2 → CoCl + Cl", "doubts": ["The splitting of Co2Cl4 isn't counted as decomposition. In ωB97M-V, under 0.1% of the formula units in 10 Pa are single CoCl2 at 100 °C, and 99.2% at 400 °C. The total lacks their reactions with each other, and the oligomers' own channels."], "log10 of a ceiling on the calculated channels' forward rate per second at 200, 300 and 400 °C": {"ωB97M-V": [-34.8, -26.1, -20.5], "PBE0-D3(BJ)": [-35.9, -26.8, -21.1], "r²SCAN-D4": [-36.8, -27.6, -21.7], "ωB97M(2)": [-34.3, -25.6, -20.1], "CCSD(T)": [-36.7, -27.6, -21.9]}}, "Zn(C2H5)2": {"fastest_at_400_°C": "Zn(C2H5)2 → Zn(C2H5) + C2H5", "doubts": ["The total lacks Zn(C2H5)2 → Zn(CH3CH) + C2H6, which has no rate but may be faster."], "log10 of a ceiling on the calculated channels' forward rate per second at 200, 300 and 400 °C": {"ωB97M-V": [-8.5, -4.7, -1.7], "PBE0-D3(BJ)": [-8.0, -4.0, -0.7], "r²SCAN-D4": [-6.4, -2.9, 0.0], "ωB97M(2)": [-8.7, -5.0, -2.1], "CCSD(T)": [-8.4, -4.7, -2.1]}}}}, "simulated_growth": {"about": "Simulated every 25 °C. Growth is the metal's atoms a nm² in the last cycle, and counts from 0.15. It's unlimited, as in chemical vapour deposition, if it's over 30 or if a dose of the precursor by itself still deposits over a quarter as much after 200 to 1,900 s of it, on the shared steps, which lack any traps or routes that this cycle's add. That deposit may then still be changing, by tenfold or more. What one reactant deposits otherwise is named at about that share, and etching is a net loss of the metal. Such rates assume an endless supply of gas. Self-limited growth needn't be saturated, since the cycle may clear the residues that stop a reactant by itself. A window is where growth is self-limited, the metal's share of the deposit is within 9 at.% of the film's, the precursor doesn't go on depositing with its residues, and no foreign solid is named. One is named only if it's favoured at the end of every dose (in unlimited growth, of the precursor's), among the elements and the incomplete set of compounds, nearly all binary, that were calculated. The face also has to hold over one atom a nm² of each of its foreign elements, even if only in whole ligands, so a solid may be favoured within a window too. Of several, the one that gains most for each of its atoms is named, though another may be more stable. Where the cycles swing, and no solid passes that test in all of them, one that passes it in over half of them is named. Wherever growth passed those tests as self-limited, up to five cycles were also run with the precursor's dose 100 times as long, and likewise with that of any co-reactant with Al or Zn. The precursor's part of a deposit is its metal, and that co-reactant's is all the rest. Unless that part was then under 4.5 atoms a nm², or under 7.5 times the usual growth, whole runs followed with the dose 10 and 100 times as long, and one that swings gives its mean. A rise from one length to the next is steep if each usual dose's length adds over 0.15 atoms a nm², and over a quarter of the usual growth. Growth doesn't count as self-limited where that part passes 45 atoms a nm² (80 for the precursor on a metal, with a co-reactant of Si or B, or with one of Al or Zn where the precursor alone deposits under 0.15) with or after a steep rise, even if it then levels off. Where the hundredfold dose gave under 45, but over 13.5 and over 22.5 times the usual growth, a dose 1,000 times as long was run too, which counts only if its own rise is steep. All those runs start from the clean face, which a longer dose can poison sooner, so a rise can be missed. The amounts are given up to 400 °C, and not for the further runs. All four functionals put every checked deposition from a halide, a carbonyl or RuO4 too far uphill, by about half of its enthalpy's mean size, so a lack of growth, or etching, may be false even where they agree.", "doubt": "For this halide the functionals may err downhill. rev-vdW-DF2's enthalpy of 1/2 [CoCl2]2(g) → Co(s) + Cl2(g) at 25 °C is 0.99 eV, 40% under ωB97M-V's 1.66 (which uses the metal's measured sublimation), and optB88-vdW's is near it. So their growth, above all by the precursor alone, may be false or begin too cold. In rev-vdW-DF2 the equations couldn't be integrated at some temperatures up to 400 °C, which count as giving no growth. Zn or ZnCl2 leaves as fast as its vapour pressure in the model allows at 50 to 150 °C in rev-vdW-DF2; 125 to 650 °C in r²SCAN+rVV10; 100 to 175 °C in optB88-vdW. That rate is an upper bound, and the pressure can be several powers of ten off, so any etching, onset or end of growth there is unsure. In rev-vdW-DF2 CoCl2's dose is over 10,000 times its vapour pressure at 50 to 225 °C, so it would probably just condense there. The model doesn't let it, so any growth there may be false. Growth counts as self-limited at 200 to 275 °C in rev-vdW-DF2, though it's unlimited at a lower temperature. Only thresholds tell the two apart, so it may still rise in step with the dose. Growth counts as self-limited at 150 to 200 °C in optB88-vdW, but may not be saturated, since at up to 100 K less the deposit rises steeply with a longer dose. At 100 °C in optB88-vdW the cycles don't settle, but swing, and their mean is given. Such swings need the model's uniform layer, and may not be real. Near or below the simulated amounts of C*, DFT's layers rebuild the face or react, so their saturation is unsure, and a real face may go on reacting.", "rev-vdW-DF2": {"outcomes": {"50 °C": "no growth of Co, with solid C favoured; the co-reactant by itself, from the clean face, goes on depositing its own metal", "75 °C": "the cycles deposit an excess of the co-reactant's metal, off the film's composition, with solid C favoured; the co-reactant by itself, from the clean face, goes on depositing its own metal", "100 °C": "the cycles deposit an excess of the co-reactant's metal, off the film's composition, with solid C favoured", "125 to 150 °C": "unlimited growth, off the film's composition, with solid C favoured; the co-reactant by itself, from the clean face, goes on depositing its own metal", "175 °C": "the equations couldn't be integrated", "200 to 275 °C": "self-limited growth, with solid C favoured", "300 to 350 °C": "no growth of Co, with solid C favoured", "375 to 650 °C": "unlimited growth, with solid C favoured"}, "°C": [100, 150, 200, 250, 300, 350, 400], "Co in a cycle": [19, 37, 19, 8.1, 0.052, 0.09, 0.4], "Zn in a cycle": [3300, 2100, 0, 0, 0, 0, 0], "Co from the precursor alone": [0, 0, 0, 0.024, 0.23, 1.8, 9.1], "atoms from Zn(C2H5)2 alone, in one dose after a long exposure of the clean face": [0, 2500, 0, 0, 0, 0, 0], "still_changing_in_the_last_cycle": "50 °C", "earlier_cycles_that_did_grow_where_the_last_doesn't,_if_ten_or_more": {"50 °C": 25}, "at_50_°C_where_the_cycles_give_no_growth": {"left_on_each_nm2": {"Zn*": 12, "Cl*": 6.7, "ZnCl2*": 3.0, "CH3C*": 2.2}, "most_limiting_step": "ZnCl2* → ZnCl2(g), in the dose and purge of Zn(C2H5)2. Its barrier on the bare face is 1.55 eV. Made ten times faster both ways, it raises the growth a few cycles later from 0.11 to 1.1, the most of 3 tried that pile up no residue. Over the last 20 of 200 more cycles the mean growth is 1.9 with that haste, and 0.11 without. The gas's vapour pressure may be what limits it."}}, "r²SCAN+rVV10": {"outcomes": {"50 to 125 °C": "no growth of Co, with solid ZnCl2 favoured; the co-reactant by itself, from the clean face, goes on depositing its own metal", "150 to 175 °C": "the cycles deposit an excess of the co-reactant's metal, off the film's composition, with solid Co2Zn11 favoured; the co-reactant by itself, from the clean face, goes on depositing its own metal", "200 °C": "the cycles deposit an excess of the co-reactant's metal, off the film's composition, with solid C favoured; the co-reactant by itself, from the clean face, goes on depositing its own metal", "225 to 525 °C": "unlimited growth, off the film's composition, with solid C favoured; the co-reactant by itself, from the clean face, goes on depositing its own metal", "550 to 625 °C": "the cycles deposit an excess of the co-reactant's metal, off the film's composition, with solid C favoured; the co-reactant by itself, from the clean face, goes on depositing its own metal", "650 °C": "no growth of Co, with solid C favoured"}, "°C": [100, 150, 200, 250, 300, 350, 400], "Co in a cycle": [0, 9.8, 22, 38, 35, 34, 34], "Zn in a cycle": [0, 14000, 140000, 880000, 1800000, 3600000, 6300000], "Co from the precursor alone": [0, 0, 0, 0, 0, 0, 0], "atoms from Zn(C2H5)2 alone, in one dose after a long exposure of the clean face": [910, 15000, 140000, 880000, 1800000, 3600000, 6300000], "at_125_°C_where_the_cycles_give_no_growth": {"left_on_each_nm2": {"Zn*": 19, "Cl*": 9.2, "ZnCl*": 5.6}, "most_limiting_step": "ZnCl2* → ZnCl2(g), in the dose and purge of Zn(C2H5)2. Its barrier on the bare face is 1.78 eV. Made ten times faster both ways, it raises the growth a few cycles later from 0.11 to 9.7, the most of 1 tried that pile up no residue. Over the last 20 of 200 more cycles the mean growth is 9.7 with that haste, and 0.09 without. The gas's vapour pressure may be what limits it."}}, "optB88-vdW": {"outcomes": {"50 to 75 °C": "no growth of Co, with solid C favoured; the co-reactant by itself, from the clean face, goes on depositing its own metal", "100 °C": "growth, off the film's composition, with solid C favoured; the deposit rises steeply with a longer dose of Zn(C2H5)2, to several layers", "125 °C": "the cycles deposit an excess of the co-reactant's metal, off the film's composition, with solid C favoured", "150 to 300 °C": "self-limited growth, with solid C favoured", "325 to 650 °C": "unlimited growth, with solid C favoured"}, "°C": [100, 150, 200, 250, 300, 350, 400], "Co in a cycle": [0.42, 16, 13, 2.1, 0.33, 0.38, 0.74], "Zn in a cycle": [16, 0, 0, 0, 0, 0, 0], "Co from the precursor alone": [0, 0, 0, 0.0066, 0.057, 0.33, 1.0], "atoms a nm² in a cycle with longer doses of Zn(C2H5)2": {"100 °C": {"times as long": [1, 10, 100], "Co": [0.42, 5.4, 5.4], "Zn": [16, 2400, 2000]}}, "where_the_layer_swings_from_cycle_to_cycle_so_that_the_last_ones'_mean_is_given": "100 °C", "at_75_°C_where_the_cycles_give_no_growth": {"left_on_each_nm2": {"Zn*": 18, "Cl*": 6.4, "ZnCl*": 3.1, "CH3C*": 2.5}, "most_limiting_step": "ZnCl2* → ZnCl2(g), in the dose and purge of Zn(C2H5)2. Its barrier on the bare face is 1.60 eV. Made ten times faster both ways, it raises the growth a few cycles later from 0.014 to 0.11, the most of 1 tried that pile up no residue. Over the last 20 of 200 more cycles the mean growth is 0.49 with that haste, and 0.013 without. The gas's vapour pressure may be what limits it."}}, "RPBE": {"outcomes": {"50 to 125 °C": "no growth of Co", "150 °C": "self-limited growth", "175 to 425 °C": "self-limited growth, with solid C favoured", "450 to 650 °C": "no growth of Co, with solid C favoured"}, "°C": [100, 150, 200, 250, 300, 350, 400], "Co in a cycle": [0, 5.2, 4.0, 1.1, 0.76, 0.5, 0.29], "Co from the precursor alone": [0, 0, 0, 0, 0, 0, 0], "at_125_°C_where_the_cycles_give_no_growth": {"left_on_each_nm2": {"Cl*": 7.4}, "most_limiting_step": "Zn(C2H5)2(g) → Zn(C2H5)* + C2H5*, in the dose and purge of Zn(C2H5)2. Its barrier on the bare face is 0.00 eV. Made ten times faster both ways, it raises the growth a few cycles later from 0.023 to 5.9, the most of 9 tried that pile up no residue. Over the last 20 of 200 more cycles the mean growth is 5.9 with that haste, and 0.023 without."}}, "rev-vdW-DF2, if every adsorbate crowds every other": {"50 to 100 °C": "no growth of Co", "125 to 200 °C": "no growth of Co, with solid CoCl2 favoured", "225 to 275 °C": "no growth of Co", "300 to 350 °C": "unlimited growth", "375 to 650 °C": "unlimited growth, with solid C favoured"}, "rev-vdW-DF2, if a metal atom can join or leave the film with one halogen, as at a kink": {"50 °C": "no growth of Co, with solid C favoured; the co-reactant by itself, from the clean face, goes on depositing its own metal", "75 °C": "the cycles deposit an excess of the co-reactant's metal, off the film's composition, with solid C favoured; the co-reactant by itself, from the clean face, goes on depositing its own metal", "100 °C": "the cycles deposit an excess of the co-reactant's metal, off the film's composition, with solid C favoured", "125 to 150 °C": "unlimited growth, off the film's composition, with solid C favoured; the co-reactant by itself, from the clean face, goes on depositing its own metal", "175 °C": "the equations couldn't be integrated", "200 to 275 °C": "self-limited growth, with solid C favoured", "300 to 350 °C": "no growth of Co, with solid C favoured", "375 to 650 °C": "unlimited growth, with solid C favoured"}}, "one_simulated_cycle": {"about": "Cycle 3 of rev-vdW-DF2's simulation at 250 °C, on each nm². Only the largest amounts are given.", "doses": [{"dose": "CoCl2", "gases_given_off_less_taken_up": {"ZnCl2(g)": 8.1, "[CoCl2]2(g)": -4.0, "CoCl2(g)": -0.13}, "left_after_its_purge": {"C*": 14, "Cl*": 0.062}}, {"dose": "Zn(C2H5)2", "gases_given_off_less_taken_up": {"C2H4(g)": 160000, "H2(g)": 78000, "Zn(C2H5)2(g)": -78000, "Zn(g)": 78000, "C2H2(g)": 58, "C2H6(g)": 17, "Zn(C2H5)Cl(g)": 0.062}, "left_after_its_purge": {"C*": 14, "Zn*": 8.1}}]}, "simulated_window_up_to_400_°C": {"rev-vdW-DF2": "none", "r²SCAN+rVV10": "none", "optB88-vdW": "none", "RPBE": "150 °C", "agreement": "The functionals disagree on whether there is one.", "rev-vdW-DF2, if every adsorbate crowds every other": "none", "rev-vdW-DF2, if a metal atom can join or leave the film with one halogen, as at a kink": "none", "self-limited growth, without the window's other conditions": {"rev-vdW-DF2": "200 to 275 °C", "r²SCAN+rVV10": "none", "optB88-vdW": "150 to 300 °C", "RPBE": "150 to 400 °C"}}}